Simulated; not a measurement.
{"formula": "PbSe2", "space_group": "Pa-3", "property": "electric field gradients and quadrupole couplings", "method": {"name": "r²SCAN+rVV10", "program": "dft", "known_error": "In our tests on 74 crystals, 83 quadrupole couplings of various elements lay typically 10% from the measured ones, and within 25% four times in five, though small ones can be far off."}, "notes": ["The gradients are for atoms at rest. Vzz is the tensor's principal value of largest size.", "Spin–orbit coupling is left out, which can move the gradients at and beside Pb. In our tests it moved some heavy elements' by next to nothing, and Bi's in Bi₂Se₃ by over half.", "We haven't compared a gradient at Pb with measurement, so the known error doesn't cover it.", "The remaining notes are on the crystal's structure and ground state.", "The ground state's two gaps alone don't show whether spin–orbit coupling has inverted the bands.", "Without spin–orbit coupling, the gap in r²SCAN+rVV10 of a compound of Pb, Bi or Po can be far wider than the real one, as it is in PbTe and Bi₂Te₃.", "With spin–orbit coupling a gap in r²SCAN+rVV10 is usually too narrow, unless the bands are inverted, so it needn't be nearer the real one than the gap without."], "caution": "The crystal's structure or ground state is in some doubt; see the notes after the results.", "values": {"sites": {"Pb": {"Vzz_1e21_V_per_m2": 1.65, "asymmetry": 0.0, "Vzz_axis": "along ⟨111⟩"}, "Se": {"Vzz_1e21_V_per_m2": 50.2, "asymmetry": 0.0}}}, "structure": {"cell": {"a": 7.179}, "sites": [["Pb", "4a", 0, 0, 0], ["Se", "8c", 0.4048, 0.4048, 0.4048]], "relaxed_in": "r²SCAN+rVV10", "starting_structure": "a calculated one from the Open Quantum Materials Database"}, "ground_state": {"method": "r²SCAN+rVV10", "program": "dft", "energy_above_hull_meV_per_atom": 67, "magnetic_order": "none"}, "notes_on_the_results": {"notes": ["Among the atoms of Pb, Vzz lies along 4 different directions.", "By Löwdin's projections, Pb's p orbital along the axis of Vzz holds 0.55 electrons, and the two across it 0.55 each on average. These counts move charge from anions to cations, so they compare only between sites with like neighbours, and to about 0.03 electron. In our tests an imbalance of under 0.2 electron followed the gradient poorly.", "The remaining notes are on the crystal's structure and ground state.", "Another structure of this formula, one from the Materials Project in space group I4/mcm, lies 37 meV per atom below the crystal."]}, "run_times": {"this_property": ["r²SCAN+rVV10 single point with electric field gradients (12 atoms, 108 k-points): 11 s on 4 vCPUs (AMD EPYC).", "r²SCAN+rVV10 single point (12 atoms, 108 k-points): 13 s on 4 vCPUs (AMD EPYC).", "Together these used 96 vCPU-seconds."]}}